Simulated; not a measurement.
{"formula": "K2CeAs2O6", "space_group": "P-3m1", "property": "orbital make-up of the electronic states", "method": {"name": "r²SCAN, with Löwdin's projections of the states", "program": "our DFT code", "known_error": "In our tests on 61 crystals, our DFT code and VASP agreed within 0.05 eV on a centre and 1 point on a share nine times in ten, but another choice of orbitals often changes a share by 10 to 60% of itself, and typically moves a centre by 0.1 eV, or by 0.3 for an early metal's d and 0.7 for a metal's p."}, "notes": ["Our DFT code projects the states on free atoms' orbitals, made orthogonal by Löwdin's method, and our own script averages over energy, so counts and shares are approximate.", "A shell's centre is the mean energy of the middle 80% of its filled states, over all its element's atoms, and its marks are the means around their 10% and 90% points. Its count includes its share of the bonds, so a formally empty shell has one too.", "What a shell has below the lowest energy that is counted, as in the 2s bands of N, O and F, is left out, so its count can be short.", "Energies are from the valence-band top, and states are counted down to −12 eV, or −17 for K 3p and As 4s. A shell may have gaps between its marks, so its centre is a mean and needn't be a level. Weight in a distant band can pull a mark far out, and the centre too.", "The shares of the highest filled and the lowest empty state are means over any states that are degenerate with them. Those within 0.3 eV can differ, since a flatter band nearby can outweigh that state.", "The rest of the states lies in shells that aren't named, such as most elements' outer s, or in no orbital, as between the atoms. Most metals' empty p shells aren't projected on, so their neighbours' counts and shares take in part of that weight.", "The d shell of Ce is wide enough to take in part of the neighbours' states, so its weight in the filled states can be too high.", "These states are calculated without spin–orbit coupling, which would split Ce 4f.", "The remaining notes are on the crystal's structure and ground state.", "The gap in r²SCAN is typically 20 to 30% too narrow, by our tests."], "structure": {"cell": {"a": 5.938, "c": 6.94}, "sites": [["K", "2d", "1/3", "2/3", 0.184], ["Ce", "1a", 0, 0, 0], ["As", "2d", "1/3", "2/3", 0.7027], ["O", "6i", 0.1826, 0.8174, 0.8238]], "relaxed_in": "r²SCAN", "starting_structure": "a calculated one from the Alexandria database"}, "values": {"filled_shells": {"K 3p": {"electrons_per_atom": 6.0, "centre_eV": -12.18, "lower_mark_eV": -12.2, "upper_mark_eV": -12.1}, "Ce 5d": {"electrons_per_atom": 1.5, "centre_eV": -3.05, "lower_mark_eV": -6.2, "upper_mark_eV": -1.1}, "Ce 4f": {"electrons_per_atom": 0.9, "centre_eV": -1.62, "lower_mark_eV": -4.0, "upper_mark_eV": -0.2}, "As 4s": {"electrons_per_atom": 1.2, "centre_eV": -6.79, "lower_mark_eV": -10.2, "upper_mark_eV": -0.3}, "As 4p": {"electrons_per_atom": 1.8, "centre_eV": -3.31, "lower_mark_eV": -4.9, "upper_mark_eV": -0.3}, "O 2p": {"electrons_per_atom": 4.9, "centre_eV": -2.31, "lower_mark_eV": -5.1, "upper_mark_eV": -0.7}}, "shares_within_0.3_eV_of_the_valence_band_top_percent": {"O 2p": 53, "As 4p": 18, "As 4s": 13, "Ce 4f": 7, "Ce 5d": 2, "the rest": 6}, "shares_within_0.3_eV_of_the_conduction_band_bottom_percent": {"Ce 4f": 96, "O 2p": 3, "the rest": 1}, "shares_of_the_highest_filled_state_percent": {"O 2p": 50, "As 4p": 21, "As 4s": 14, "Ce 4f": 10, "the rest": 6}, "shares_of_the_lowest_empty_state_percent": {"Ce 4f": 100}}, "ground_state": {"method": "r²SCAN", "program": "our DFT code", "energy_above_hull_meV_per_atom": 34, "magnetic_order": "none"}, "notes_on_the_results": {"notes": ["The highest energy at which K 3p holds most of the states is −12.12 eV, and the next band begins 3.10 eV above that.", "The remaining notes are on the crystal's structure and ground state.", "The crystal's relaxation began in space group C2/m with 11 atoms in the primitive cell, and ended within 0.03 Å of the higher symmetry of space group P-3m1."]}, "run_times": {"this_property": ["Our DFT code, r²SCAN single point with density of states (11 atoms, 100 k-points, 968-point k-mesh for the density of states): 13 s on 16 vCPUs (AMD EPYC)."]}}